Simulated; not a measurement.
{"formula": "K2BaHgBi2", "space_group": "Pmc2_1", "property": "band gap", "method": {"name": "HSE06, without phonons or spin–orbit coupling, but for the values that name the coupling", "program": "dft", "known_error": "In our tests HSE06 closed several narrow gaps, of up to 0.3 eV, and an optical one of 0.75 eV. A zero can also be false where the real crystal has a lower symmetry."}, "caution": "The crystal's structure or ground state is in some doubt; see the notes after the results.", "structure": {"cell": {"a": 5.117, "b": 9.992, "c": 8.652}, "sites": [["K", "2a", 0, 0.1622, 0], ["K", "2b", 0.5, 0.0756, 0.328], ["Ba", "2a", 0, 0.4561, 0.3534], ["Hg", "2b", 0.5, 0.3218, 0.6995], ["Bi", "2a", 0, 0.177, 0.6066], ["Bi", "2b", 0.5, 0.3824, 0.0699]], "relaxed_in": "r²SCAN+rVV10", "starting_structure": "a calculated one, made by putting other elements into a structure from the Materials Project or the Crystallography Open Database and relaxing it with the learned potential PET-OMat"}, "values": {"band_gap_eV": 0.0, "band_gap_with_spin_orbit_eV": 0.0}, "ground_state": {"method": "r²SCAN+rVV10", "program": "dft", "energy_above_hull_meV_per_atom": 0, "band_gap_eV": 0.0, "band_gap_with_spin_orbit_eV": 0.0, "magnetic_order": "none"}, "notes_on_the_results": {"notes": ["The bands touch, cross or nearly do, so any gap is under 0.05 eV.", "The band edges aren't followed once the gap has closed, so how far the bands overlap or have crossed is unknown.", "When HSE06 is made self-consistent with spin–orbit coupling, any gap is still under 0.05 eV.", "The remaining notes are on the crystal's structure and ground state.", "The ground state's bands, in r²SCAN+rVV10, touch or overlap only slightly, and that functional can close a real gap."]}, "run_times": {"this_property": ["HSE06 single point (12 atoms, 32 k-points): 28 s on 32 vCPUs (Intel Xeon).", "HSE06+SOC single point with band energies (12 atoms, 32 k-points, bands at 1 k-point): 4.9 min on 16 vCPUs (Intel Xeon).", "Together these used 93 vCPU-minutes."]}}